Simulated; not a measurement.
{"formula": "La2PdSn3", "space_group": "Pmm2", "property": "orbital make-up of the electronic states", "method": {"name": "r²SCAN, with Löwdin's projections of the states", "program": "our DFT code", "known_error": "In our tests on 61 crystals, our DFT code and VASP agreed within 0.05 eV on a centre and 1 point on a share nine times in ten, but another choice of orbitals often changes a share by 10 to 60% of itself, and typically moves a centre by 0.1 eV, or by 0.3 for an early metal's d and 0.7 for a metal's p."}, "notes": ["Our DFT code projects the states on free atoms' orbitals, made orthogonal by Löwdin's method, and our own script averages over energy, so counts and shares are approximate.", "A shell's centre is the mean energy of the middle 80% of its filled states, over all its element's atoms, and its marks are the means around their 10% and 90% points. Its count includes its share of the bonds, so a formally empty shell has one too.", "Energies are from the Fermi level, and states are counted down to −12 eV, or −17 for La 5d, Sn 5s and Sn 5p. A shell may have gaps between its marks, so its centre is a mean and needn't be a level. Weight in a distant band can pull a mark far out, and the centre too.", "Densities of states are of both spins, and are converged to about 5%, except beside narrow peaks and in dips. Those at the Fermi level are averaged over about 0.1 eV, so beside a steep edge they take in its tail.", "The rest of the states lies in shells that aren't named, such as most elements' outer s, or in no orbital, as between the atoms. Most metals' empty p shells aren't projected on, so their neighbours' counts and shares take in part of that weight.", "The d shell of La is wide enough to take in part of the neighbours' states, so its weight in the filled states and at the Fermi level can be too high.", "The f shell of La is empty in the free atom, so its count is mixed in from other states, and its weight in the filled states and at the Fermi level depends much on the projection.", "These states are calculated without spin–orbit coupling, which would split Sn 5p."], "values": {"filled_shells": {"La 5d": {"electrons_per_atom": 2.1, "centre_eV": -2.16, "lower_mark_eV": -6.7, "upper_mark_eV": -0.4}, "La 4f": {"electrons_per_atom": 0.2, "centre_eV": -1.57, "lower_mark_eV": -4.5, "upper_mark_eV": -0.3}, "Pd 4d": {"electrons_per_atom": 9.3, "centre_eV": -3.25, "lower_mark_eV": -4.1, "upper_mark_eV": -2.0}, "Sn 5s": {"electrons_per_atom": 1.3, "centre_eV": -7.81, "lower_mark_eV": -9.7, "upper_mark_eV": -3.7}, "Sn 5p": {"electrons_per_atom": 2.8, "centre_eV": -2.66, "lower_mark_eV": -6.0, "upper_mark_eV": -0.8}}, "states_at_the_fermi_level_per_eV_per_atom": 0.34, "mean_states_per_eV_per_atom_in_ranges_from_the_fermi_level": {"−1.5 to 0 eV": 0.58, "−0.3 to 0 eV": 0.31, "0 to 0.3 eV": 0.54, "0 to 1.5 eV": 0.77}, "shares_at_the_fermi_level_percent": {"La 5d": 53, "Sn 5p": 24, "La 4f": 6, "Sn 5s": 6, "Pd 4d": 5, "the rest": 7}, "states_at_the_fermi_level_per_eV_per_atom_of_its_element": {"La 5d": 0.53, "La 4f": 0.059, "Pd 4d": 0.1, "Sn 5s": 0.038, "Sn 5p": 0.16}}, "structure": {"cell": {"a": 4.392, "b": 4.789, "c": 7.974}, "sites": [["La", "1a", 0, 0, 0], ["La", "1b", 0, 0.5, 0.4921], ["Pd", "1c", 0.5, 0, 0.3092], ["Sn", "1c", 0.5, 0, 0.6373], ["Sn", "1d", 0.5, 0.5, 0.1782], ["Sn", "1d", 0.5, 0.5, 0.8257]], "relaxed_in": "r²SCAN", "starting_structure": "a calculated one from the Alexandria database"}, "ground_state": {"method": "r²SCAN", "program": "our DFT code", "energy_above_hull_meV_per_atom": 43, "magnetic_order": "none"}, "notes_on_the_results": {"notes": ["Within 1.5 eV of the Fermi level the density of states, per eV and atom and averaged over about 0.1 eV, is highest (1.92) at the upper end of that range. Within 1.5 eV of the Fermi level it is lowest (0.31) at −0.20 eV."]}, "run_times": {"this_property": ["Our DFT code, r²SCAN single point with density of states (6 atoms, 320 k-points, 1,890-point k-mesh for the density of states): 46 s on 16 vCPUs (Intel Xeon)."]}}